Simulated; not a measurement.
{"formula": "YCdInS4", "space_group": "Imma", "property": "refractive index and optical absorption", "method": {"name": "r²SCAN by independent particles, moved to HSE06's gap, without excitons, local fields, phonons or spin–orbit coupling", "program": "dft", "known_error": "In our tests on 54 crystals with direct gaps over 1.2 eV, it missed the refractive index measured below the gap by 3% on average, while Abbe numbers were about a quarter too high, and absorption near the edge was often only half the measured."}, "notes": ["The onsets share the error of HSE06's gap. In our tests on 150 semiconductors to which it gave 1 to 4 eV, HSE06 missed the measured gap by 0.3 eV on average, and was up to about 1 eV too narrow in ionic ones.", "The remaining notes are on the crystal's structure and ground state.", "The gap in r²SCAN is typically 20 to 30% too narrow, by our tests."], "values": {"refractive_index_at_long_wavelengths": 2.42, "electronic_permittivity": 5.87, "refractive_index_at_589_nm": 2.63, "refractive_index_at_589_nm_by_polarisation": {"along a": 2.61, "along b": 2.66, "along c": 2.61}, "birefringence_at_long_wavelengths": 0.029, "birefringence_at_589_nm": 0.046, "abbe_number": null, "onset_of_direct_absorption_at_1_per_μm_eV": 2.26, "onset_above_band_gap_eV": 0.12, "onset_of_direct_absorption_at_10_per_μm_eV": 3.59, "direct_absorption_at_589_nm_per_μm": 0, "efficiency_of_an_ideal_solar_cell_0.5_μm_thick_by_direct_absorption_percent": 16.5}, "structure": {"cell": {"a": 7.812, "b": 7.873, "c": 11.12}, "sites": [["Y", "4a", 0, 0, 0], ["Cd", "4e", 0, 0.25, 0.6239], ["In", "4c", 0.25, 0.25, 0.25], ["S", "8h", 0, 0.0223, 0.2469], ["S", "8i", 0.2385, 0.25, 0.0109]], "relaxed_in": "r²SCAN", "starting_structure": "a calculated one from the Alexandria database"}, "ground_state": {"method": "r²SCAN", "program": "dft", "energy_above_hull_meV_per_atom": 31, "magnetic_order": "none"}, "notes_on_the_results": {"notes": ["Every transition is moved up by 0.51 eV, which makes the least direct gap 2.14 eV, as in HSE06. That is also its band gap.", "The transition across r²SCAN's least direct gap, at Γ, is allowed: its Kane energy 2|p|²/m is 1.39 eV, as a mean over polarisations (0.00 along a, 4.2 along b and 0.00 along c). Another strong transition lies only 0.09 eV higher, and isn't counted.", "Some polarisation reaches 1 per μm at 2.19 eV, and at 2.32 eV all of them do, a spread of 0.13 eV. By axis, it is first reached at 2.32 eV along a, 2.19 eV along b and 2.25 eV along c.", "Up to 9 eV, the mean ε₂, smoothed by 0.1 eV, has peaks of 7.4 at 5.2 eV and 8.3 at 7.4 eV.", "The mean index rises by 0.1345 from 656 to 486 nm, for an Abbe number of 12.1, which doesn't count, since the crystal absorbs at or near those wavelengths.", "Sunlight (AM1.5G) offers 11.7 mA/cm² above the band gap of 2.14 eV, of which a film 500 nm thick on a mirror, with no reflection at its front, absorbs 9.8. With only the radiative loss of a perfect absorber with that gap, a film's efficiency would be 16.5%."]}, "run_times": {"this_property": ["HSE06 single point with band energies (14 atoms, 3×3×3 k-mesh, bands at 6 k-points): 15 s on 16 vCPUs (AMD EPYC).", "r²SCAN single point with independent-particle optics (14 atoms, 48 k-points, 141 bands, k·p interpolation between the k-points): 2.5 min on 4 vCPUs (Intel Xeon).", "r²SCAN single point with independent-particle optics (14 atoms, 48 k-points, 1 k-point for the optics, 35 empty bands): 34 s on 4 vCPUs (Intel Xeon).", "Together these used 16 vCPU-minutes."]}}